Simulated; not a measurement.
{"what": "The least recoil energy that knocks Hf off a surface, as in sputtering and in the ion step of plasma atomic layer etching", "surface": "a rearranged form of bare monoclinic HfO₂(001), then modified (O replaced by S: 9 in the cell, or 8.5 per nm²)", "kick": "It's given to the Hf atom, along the outward normal.", "series": "Other records change the material, its ending, the modifier, its coverage, the kicked atoms or the angle.", "method": "Born–Oppenheimer molecular dynamics in plane-wave PAW DFT, with r²SCAN in VASP, a cutoff of 400 eV and no dipole correction. It has Γ alone, Gaussian smearing of 0.08 eV, whose free energy it follows, and the PAW files Hf_pv, O and S.", "search": "The kicked atoms are given one common velocity, and the rest start still, at 0 K. Velocity Verlet moves them on VASP's forces, with no thermostat and a time step that keeps each move under about 0.1 Å. As bonds stretch, the electrons are solved again from spin-polarised starts, and a lower state is taken. A trial near the threshold then goes back to about where that state became the lower. The energy that it still gains is added to the outward motion of the kicked atoms and their ligands. A trial ends once the leading atom has turned back, or has come clear, with whatever it carries, by 2.5 Å more than the covalent radii's sum and at least 4 Å, or by 0.8 Å less once it's over the whole slab and pulled by under 0.2 eV/Å. One that does neither in 1.6 ps or 700 steps, or that nears the slab's next image, counts as not leaving. One that is clear counts as leaving if it has energy to spare. That is its kinetic energy along the normal, less the binding that remains and the numerical drift of the total energy, of which a hot molecule, or one with atoms that weren't kicked, is charged only its rise's share. The binding comes from the slab and the fragment calculated apart, each neutral and as it stands. Kicks are tried until one that takes it off and one that doesn't lie within 6%. That assumes that a stronger kick never does less, which can fail where the atom runs into others or can take them with it. Where that seemed likely, a weaker kick was tried too.", "limits": "This is one site and one direction, and counts only the first flight. What leaves is taken to be neutral, and the electrons stay in their lowest state that was found. Their total spin is free to change, which a real flight may be too quick for, and would then cost more. There are no vibrations, which would spread the threshold, and no spin–orbit coupling, which would lower it for a heavy open-shell atom. It isn't the ion energy at which sputtering begins, since an ion passes on only part of its energy, and that has to be turned outwards.", "check_against_measurements": "Three thresholds in r²SCAN were checked against electron-beam damage. A threshold's largest part is the energy to free an atom, which was checked by 24 elements' cohesive energies, without zero-point or spin–orbit terms. In r²SCAN those are a mean of 0.36 eV (6%) off, and the differences between elements 0.51 eV (25%), of which 94% have the right sign. The three thresholds meet the marks that were set beforehand, and those differences miss theirs, of 20%. Neither check has a surface of this sort, so it's unchecked.", "slab": "Hf₃₂O₅₅S₉, over 106 Å². The slab was cut from the bulk crystal, with 4 trilayers, of which the lowest is held. Its back is bare and relaxed. All that, and any count in its name, describes the surface as it was first made. A further search with nothing added, on learned potentials and then in DFT, found a rearranged form, which is the start here. Its energy against the first, in eV a cell, is -0.35 in r²SCAN+rVV10, -0.07 in RPBE and -0.15 in rev-vdW-DF2. Back bonds broken: 2 Hf–O. New ones: 2 Hf–O. A real surface needn't have this form. The modified layer is the lowest, in r²SCAN+rVV10 in our DFT code, of those that learned potentials proposed after 9,477 trial structures. A plasma leaves a layer that is less ordered, and often thicker. Its lattice is r²SCAN+rVV10's, from our DFT code. Its free atoms were relaxed in r²SCAN in VASP, to a largest force of 0.04 eV/Å.", "threshold_in_r²SCAN": {"eV": 13.7, "between_eV": [13.36, 14.1], "found": "as the middle of those two kicks, to within 2.7%", "the_Hf_leaves_just_above_it_as": "HfS₂"}, "the_kicked_atoms": {"about": "In r²SCAN, before the kick. Bonds are judged by distance, up to 1.25 times the covalent radii's sum, but none is counted between a compound's cations, and only one for an H on a non-metal. Bader's charges scatter by about 0.1 e between like atoms.", "kicked_mass_Da": 178.5, "depth_of_the_Hf_under_the_highest_atom_Å": 1.38, "bonds_to_the_rest_Å": {"Hf–O": [2.15, 2.19], "Hf–S": [2.4, 2.43, 2.51, 2.67]}, "in_the_way": "Going straight, a kicked Hf would pass 1.99 Å from S 95. They're 2.43 Å apart at rest, and their covalent radii sum to 2.80. That atom is carried off too.", "Bader_charges_e": {"the_kicked_Hf": 2.27, "mean_of_the_atoms_that_hold_it": {"O": -1.33, "S": -1.08}}, "the_slab's_gap_on_these_k_points_eV": 2.51}, "frozen_removal_energy": {"about": "The energy to take the kicked atoms far away with every atom frozen, theirs and the slab's, as single points on the r²SCAN structure. The slab and the free atoms are each neutral, and each the lowest that a few starting spins led to. The other methods start from r²SCAN's electronic states, and only rVV10 has long-range dispersion. Nothing relaxes, so it's more than a desorption energy.", "eV": {"r²SCAN": 18.02, "r²SCAN+rVV10": 18.34, "PBEsol": 18.08, "RPBE": 16.14, "HSE06": 18.12}, "the_methods": "agree that it costs energy", "spread_eV": 2.2, "spread_%_of_r²SCAN's": 12.2, "moments_in_r²SCAN_μB": {"free Hf": 2, "the slab that is left": 4.0}}, "trials_in_r²SCAN": [{"kick_eV": 13.36, "outcome": "the Hf turned back", "after_fs": 679, "steps_calculated": 229, "highest_rise_Å": 4.78, "drift_of_the_total_energy_%_of_the_kick": 5.8}, {"kick_eV": 14.1, "outcome": "HfS₂ leaves", "after_fs": 393, "steps_calculated": 134, "highest_rise_Å": 5.46, "binding_that_remains_eV": 0.2, "spare_eV": 0.11, "drift_of_the_total_energy_%_of_the_kick": 3.3}, {"kick_eV": 16.62, "outcome": "HfS₂ leaves", "after_fs": 230, "steps_calculated": 82, "highest_rise_Å": 5.39, "kinetic_energy_along_the_normal_eV": 2.71, "binding_that_remains_eV": 0.15, "spare_eV": 2.34, "drift_of_the_total_energy_%_of_the_kick": 1.7}, {"kick_eV": 25.53, "outcome": "HfS₂ leaves", "after_fs": 158, "steps_calculated": 72, "highest_rise_Å": 5.91, "kinetic_energy_along_the_normal_eV": 9.6, "binding_that_remains_eV": 0.11, "spare_eV": 9.33, "gained_by_changes_of_spin_state_eV": 0.19, "drift_of_the_total_energy_%_of_the_kick": 0.7}], "the_slowest_flight_that_left": {"about": "In r²SCAN, after the kick of 14.1 eV. The rise, the kinetic energy and the pull are along the normal, for the centre of mass of the kicked atoms with any ligands that hung on them, less any that have broken away. Their moment is that within the PAW spheres, which hold only part of it.", "columns": ["fs", "rise_Å", "kinetic_energy_eV", "the_cell's_potential_energy_eV", "pull_back_eV_per_Å", "moment_μB"], "rows": [[14.71, 0.56, 12.05, 1.78, 6.12, 0.0], [27.79, 1.0, 9.56, 2.73, 4.31, 0.0], [45.26, 1.54, 8.03, 3.88, 2.01, 0.0], [63.25, 2.05, 6.99, 5.56, 2.21, 0.0], [81.25, 2.53, 5.84, 6.54, 2.46, 0.0], [102.25, 3.03, 5.01, 7.58, 0.63, 0.0], [123.25, 3.5, 4.16, 7.94, 4.12, 0.0], [153.25, 4.01, 1.3, 9.68, 5.49, 0.0], [204.25, 4.5, 0.53, 10.2, 4.08, 0.0], [303.25, 5.01, 0.23, 10.24, 0.55, 0.0]], "hardest_pull_eV_per_Å": 6.34, "at_a_rise_of_Å": 3.84, "as_HfS₂_comes_clear": {"angle_from_the_normal_deg": 28, "kinetic_energy_of_its_sideways_motion_eV": 0.14, "kinetic_energy_of_its_rotation_and_vibration_eV": 0.9, "kinetic_energy_of_the_slab_eV": 2.49, "largest_move_of_an_atom_of_the_slab_Å": 1.47}}, "least_energy_of_a_particle_that_could_give_the_kick": {"about": "By the kinematics of one elastic head-on collision, from the r²SCAN threshold. They hold only for one direct hit from behind the atom, as by an electron that has crossed a thin foil, and aren't thresholds for a plasma's ions.", "an_ion_eV": {"He": 160.0, "Ne": 37.6, "Ar": 23.0, "Kr": 15.8, "Xe": 14.1}, "an_electron_keV": 673.0}, "tests_of_the_method": {"The frozen removal energy in r²SCAN on a shifted 2×2 mesh": {"eV": 18.13, "difference_eV": 0.11, "difference_%": 0.6}}, "structure": {"about": "In Å, with atoms counted from 0.", "cell": [[10.179, 0.0, 0.0], [0.0, 10.368, 0.0], [0.0, 0.0, 24.6]], "symbols": ["O", "O", "O", "O", "O", "O", "O", "O", "Hf", "Hf", "Hf", "Hf", "Hf", "Hf", "Hf", "Hf", "O", "O", "O", "O", "O", "O", "O", "O", "O", "O", "O", "O", "O", "O", "O", "O", "Hf", "Hf", "Hf", "Hf", "Hf", "Hf", "Hf", "Hf", "O", "O", "O", "O", "O", "O", "O", "O", "O", "O", "O", "O", "O", "O", "O", "O", "Hf", "Hf", "Hf", "Hf", "Hf", "Hf", "Hf", "Hf", "O", "O", "O", "O", "O", "O", "O", "O", "O", "O", "O", "O", "O", "Hf", "Hf", "Hf", "Hf", "Hf", "Hf", "Hf", "Hf", "S", "O", "S", "S", "S", "S", "S", "O", "S", "S", "S"], "positions": [[4.043, 3.686, 2.0], [4.043, 8.87, 2.0], [9.132, 3.686, 2.0], [9.132, 8.87, 2.0], [1.29, 1.035, 2.263], [1.29, 6.219, 2.263], [6.38, 1.035, 2.263], [6.38, 6.219, 2.263], [2.806, 4.949, 2.895], [2.806, 10.134, 2.895], [7.896, 4.949, 2.895], [7.896, 10.134, 2.895], [0.106, 2.399, 3.099], [0.106, 7.583, 3.099], [5.196, 2.399, 3.099], [5.196, 7.583, 3.099], [1.55, 3.67, 3.667], [1.55, 8.854, 3.667], [6.64, 3.67, 3.667], [6.64, 8.854, 3.667], [3.633, 1.3, 3.998], [3.633, 6.484, 3.998], [8.723, 1.3, 3.998], [8.723, 6.484, 3.998], [3.913, 3.969, 4.575], [3.916, 9.166, 4.584], [9.001, 3.981, 4.577], [9.0, 9.161, 4.607], [0.88, 1.57, 4.986], [0.882, 6.762, 4.965], [5.978, 1.583, 4.954], [5.975, 6.778, 4.963], [2.47, 2.793, 5.454], [2.467, 7.98, 5.444], [7.566, 2.795, 5.45], [7.53, 8.025, 5.482], [4.76, 0.247, 5.812], [4.759, 5.416, 5.788], [9.849, 0.218, 5.844], [9.815, 5.436, 5.809], [1.165, 4.119, 6.301], [1.191, 9.273, 6.348], [6.276, 4.102, 6.317], [6.309, 9.374, 6.332], [3.201, 1.28, 6.73], [3.202, 6.466, 6.669], [8.327, 1.325, 6.729], [8.289, 6.521, 6.727], [3.543, 3.8, 7.129], [3.593, 9.016, 7.143], [8.669, 3.862, 7.134], [8.649, 9.061, 7.213], [0.537, 1.013, 7.657], [0.492, 6.262, 7.632], [5.633, 1.132, 7.585], [5.605, 6.25, 7.559], [2.043, 4.927, 8.026], [2.061, 10.051, 8.113], [7.081, 4.883, 8.089], [7.135, 10.211, 8.158], [4.28, 2.352, 8.487], [4.379, 7.581, 8.414], [9.523, 2.455, 8.424], [9.316, 7.54, 8.467], [0.734, 3.804, 9.059], [5.534, 4.004, 9.057], [5.86, 8.858, 8.955], [2.939, 1.045, 9.355], [2.934, 6.324, 9.244], [8.263, 1.157, 9.39], [7.847, 6.355, 9.32], [3.131, 3.707, 9.756], [3.106, 8.855, 9.735], [8.2, 3.768, 9.682], [8.224, 8.99, 9.808], [5.26, 6.768, 10.283], [0.316, 1.622, 10.327], [1.5, 3.145, 10.982], [1.799, 7.458, 10.64], [7.626, 2.432, 11.156], [6.498, 8.263, 10.893], [3.457, 0.068, 11.204], [4.516, 4.97, 10.658], [9.633, -0.151, 10.695], [8.674, 5.544, 11.044], [4.897, 9.033, 12.524], [10.799, -1.446, 9.157], [2.531, 5.556, 12.112], [-0.499, 3.773, 12.392], [1.265, 9.277, 12.205], [8.218, 10.847, 12.508], [7.929, 7.204, 12.555], [10.204, 6.631, 10.291], [6.294, 4.238, 12.183], [5.557, 1.257, 10.503], [2.813, 1.955, 12.587]], "held_atoms": [0, 1, 2, 3, 4, 5, 6, 7, 8, 9, 10, 11, 12, 13, 14, 15, 16, 17, 18, 19, 20, 21, 22, 23], "kicked_atoms": [81], "direction_of_the_kick": [0, 0, 1], "moves_of_over_0.2_Å_by_the_end_of_the_trial_at_14.1_eV": {"Hf 37": [0.06, -0.08, 0.23], "O 43": [0.04, 0.14, -0.23], "O 48": [0.12, 0.03, 0.29], "O 55": [-0.12, -0.29, 0.29], "Hf 59": [0.0, 0.06, -0.28], "Hf 60": [0.11, -0.06, 0.23], "Hf 61": [0.02, 0.07, 0.19], "O 64": [0.26, -0.18, -0.1], "O 65": [0.43, -0.54, 0.15], "O 66": [0.18, -0.21, -0.24], "O 67": [-0.27, 0.24, 0.03], "O 68": [0.16, -0.24, 0.36], "O 69": [-0.41, 0.24, -0.34], "O 71": [0.4, -0.16, 0.69], "O 72": [-0.14, -0.12, -0.16], "O 73": [0.22, 0.0, 0.25], "O 74": [-0.07, 0.2, -0.08], "O 75": [0.13, 0.26, 0.18], "O 76": [-0.2, -0.24, -0.07], "Hf 77": [0.22, -0.48, -0.4], "Hf 78": [0.01, 0.17, 0.14], "Hf 79": [-0.68, -0.05, -0.52], "Hf 80": [0.04, 0.41, -0.1], "Hf 81": [-0.88, -0.51, 5.46], "Hf 82": [-0.19, 0.49, 0.58], "Hf 83": [-0.08, -0.17, 0.31], "Hf 84": [0.15, -0.05, 0.14], "S 85": [-0.82, 1.23, 5.6], "S 87": [0.57, 1.26, 0.51], "S 88": [1.1, 0.54, -0.27], "S 90": [-0.26, 0.3, -0.18], "S 91": [0.03, 0.33, -0.15], "S 94": [-0.29, -0.85, -0.01], "S 95": [-0.48, -0.28, 3.86]}}, "run_times": ["r²SCAN relaxation in VASP (96 atoms): 698 s on 16 vCPUs (AMD EPYC).", "single point in VASP (r²SCAN), 7 runs (93 to 96 atoms): 234 to 1,650 s each on 16 vCPUs (AMD EPYC, Intel Xeon).", "single points of a free atom or molecule in VASP, in several spin states (r²SCAN), 4 runs (1 to 3 atoms): 103 to 712 s each on 16 vCPUs (AMD EPYC, Intel Xeon).", "a leg of a r²SCAN trajectory in VASP, 12 runs (96 atoms): 2,327 to 5,515 s each on 16 vCPUs (AMD EPYC, Intel Xeon).", "single points in VASP (r²SCAN, r²SCAN+rVV10, PBEsol, RPBE), 2 runs (95 to 96 atoms): 265 to 730 s each on 16 vCPUs (AMD EPYC).", "single points of a free atom or molecule in VASP, in several spin states (r²SCAN, r²SCAN+rVV10, PBEsol, RPBE) (1 atoms): 642 s on 16 vCPUs (AMD EPYC).", "r²SCAN single point in VASP, with Bader's charges by critic2 (96 atoms): 228 s on 16 vCPUs (AMD EPYC).", "single points in VASP (r²SCAN, HSE06), 2 runs (95 to 96 atoms): 928 to 4,850 s each on 16 vCPUs (AMD EPYC).", "single points of a free atom or molecule in VASP, in several spin states (r²SCAN, HSE06) (1 atoms): 798 s on 16 vCPUs (Intel Xeon)."]}